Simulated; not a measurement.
{"formula": "MgZn3Se4", "space_group": "P-43m", "property": "a dopant's or impurity's charge states, levels and formation energy", "of": {"defect": "interstitial F"}, "series": ["Guests between the atoms in MgZn3Se4 (P-43m)", "F between the atoms in different crystals"], "results": {"r²SCAN": {"method": {"name": "r²SCAN supercell at one k-point, searched from several starting structures in PBEsol, corrected for its size, and set against HSE06's band edges, with the energies of the states that are stable or nearly so from a larger supercell of 96 atoms", "program": "VASP 6.6.1 for the supercells and the alignment of the band edges, and our DFT code for the host's permittivities, gap in HSE06 and competing phases, with our own scripts for the search, the relaxations and the size correction", "known_error": "As it's run here, against 10 measured levels of interstitials (all in Si or Ge), this method was 0.08 eV off on average, or 7% of the gap (18% at worst), where guessing mid-gap is 27% off. Any that it didn't find in the gap (2) count as at its edge. That passed our mark. The tests of the method as it's run here weren't blind: the calculation, and our rules for which values count, were refined after results on those cases had been seen, though nothing was fitted to them. Formation energies were checked only for 8 interstitial 3d metals in Si, and were 0.43 eV (16%) from measured ones on average, and mostly too low.", "formation_energies": "They are VASP's, all raised by 0.04 eV, which is our DFT code's difference from it on single points at a charge of −1, each with its own elements. That is because VASP's PAW files here are lighter."}, "values": {"host_band_gap_in_HSE06_eV": 2.64, "stable_charges": [1, -1], "further_charges_may_be_stable": true, "transition_levels": [{"charges": "+1/-1", "above_valence_band_eV": 0.52, "below_conduction_band_eV": 2.12}], "formation_energy_with_fermi_level_at_valence_band_top_eV": {"+1": 2.03, "-1": 3.06}, "formation_energy_with_fermi_level_in_mid_gap_eV": 1.74, "growth_for_these_energies": {"favours_the_defect": "most", "chemical_potentials_from_elements_at_0_K_eV": {"F": -4.31}, "in_equilibrium_with": ["the phases into which the crystal would decompose, in its place", "solid MgSe₂ from the Materials Project", "solid MgSe from the Materials Project", "solid MgF₂ from the Materials Project"]}}, "bader_charges": {"method": "Bader's partition of r²SCAN's density in our DFT code, on VASP's structures and spins, in units of e. They are usually much smaller than formal charges.", "by_the_cell's_charge": {"+1": {"guest": -0.85, "nearest_neighbours": [{"element": "Mg", "count": 1, "mean_charge": 1.69, "in_the_perfect_crystal": 1.64}, {"element": "Zn", "count": 1, "mean_charge": 0.98, "in_the_perfect_crystal": 0.84}]}, "−1": {"guest": -0.89, "nearest_neighbours": [{"element": "Mg", "count": 1, "mean_charge": 1.68, "in_the_perfect_crystal": 1.64}, {"element": "Zn", "count": 2, "mean_charge": 0.92, "in_the_perfect_crystal": 0.84}]}}}, "second_code": {"method": "Our DFT code repeated the stable states in r²SCAN as single points on VASP's structures and spins, with its own PAW files and its own energies of the elements. It then searched each for a lower electronic state, with the spin free and the atoms held. The structures, the band edges, any change in a larger supercell and any hydrogen-like estimate are taken from the first calculation, so those aren't checked.", "levels_above_valence_band": {"(+1/−1)": {"VASP_eV": 0.52, "dft_eV": 0.53, "difference_as_percent_of_the_gap": 0.4}}, "formation_energy_from_the_elements_in_mid_gap": {"VASP_eV": -2.61, "dft_eV": -2.56, "difference_as_percent": 1.6}, "search_by_charge": {"+1": "It found no state more than 0.05 eV lower.", "−1": "It found no state more than 0.05 eV lower."}}, "g0w0": {"method": "Our DFT code ran G₀W₀ from r²SCAN, without spin–orbit coupling, on the host's own cell, with a k-mesh of 3×3×3, and on the defect's closed shells, with the supercell's 48 sites and one k-point. A closed shell's quasiparticle gives the level with the atoms held, and our own code corrects that for the cell's size, taking its charge as a point. VASP's energy of the relaxation that follows is added where an electron leaves, and subtracted where one arrives. A level that takes several electrons at once is the mean of its steps. These levels weren't converged in the cell's size or checked against measurements, and a d or f level can depend strongly on the functional from which G₀W₀ starts.", "host's_gap_eV": 3.07, "levels": {"(+1/−1)": {"r²SCAN's_level_as_percent_of_HSE06's_gap": 20, "G₀W₀'s_level_above_its_valence_band_eV": 0.67, "as_percent_of_its_gap": 22, "steps": [{"from_charge": 1, "to_charge": 0, "G₀W₀'s_level_with_the_atoms_held_eV": 2.98, "r²SCAN's_relaxation_energy_eV": 1.82, "change_in_a_larger_supercell_eV": 0.01}, {"from_charge": -1, "to_charge": 0, "G₀W₀'s_level_with_the_atoms_held_eV": 0.03, "r²SCAN's_relaxation_energy_eV": 0.18, "change_in_a_larger_supercell_eV": -0.04}]}}}}, "HSE06": {"method": {"name": "HSE06 supercell at one k-point, with the atoms relaxed from where r²SCAN left them after a search in PBEsol, and corrected for its size, with r²SCAN's changes of energy in a larger supercell of 96 atoms", "program": "Our DFT code, after the semilocal runs in VASP 6.6.1, with our own scripts for the search, the relaxations and the size correction", "known_error": "As it's run here, against 9 measured levels of interstitials (all in Si or Ge), this method was 0.13 eV off on average, or 12% of the gap (28% at worst), where guessing mid-gap is 26% off. Any that it didn't find in the gap (2) count as at its edge. That missed our pass mark, since it lacked over a fifth of the levels. It gave no value for 1 more. The tests of the method as it's run here weren't blind: the calculation, and our rules for which values count, were refined after results on those cases had been seen, though nothing was fitted to them."}, "values": {"host_band_gap_eV": 2.64, "stable_charges": [1, -1], "transition_levels": [{"charges": "+1/-1", "above_valence_band_eV": 0.62, "below_conduction_band_eV": 2.02}]}}, "DD-RSH-CAM": {"method": {"name": "DD-RSH-CAM supercell at one k-point, with the atoms relaxed from where r²SCAN left them after a search in PBEsol, and corrected for its size, with r²SCAN's changes of energy in a larger supercell of 96 atoms", "program": "Our DFT code, after the semilocal runs in VASP 6.6.1, with our own scripts for the search, the relaxations and the size correction", "known_error": "As it's run here, against 9 measured levels of interstitials (all in Si or Ge), this method was 0.23 eV off on average, or 20% of the gap (54% at worst), and mostly too high, where guessing mid-gap is 26% off. Any that it didn't find in the gap (2) count as at its edge. That missed our pass mark, since it lacked over a fifth of the levels. It gave no value for 1 more. The tests of the method as it's run here weren't blind: the calculation, and our rules for which values count, were refined after results on those cases had been seen, though nothing was fitted to them."}, "values": {"host_band_gap_eV": 3.37, "stable_charges": [1, -1], "transition_levels": [{"charges": "+1/-1", "above_valence_band_eV": 0.9, "below_conduction_band_eV": 2.47}]}}}, "formation_energy_from_the_elements_in_mid_gap": {"about": "The guest comes from its element at 0 K, and any atom that it replaces returns to its own, so no compound limits their chemical potentials. The Fermi level is in the middle of HSE06's gap, and each method has its own lowest charge there. The elements have r²SCAN's structures and magnetic orders in each method, but for weak moments and moves worth under 0.05 eV, and any change that r²SCAN found in a larger supercell is added in each. Unless it's noted otherwise, the r²SCAN and rev-vdW-DF2 values are VASP's, shifted by our DFT code's difference from it on single points in r²SCAN. The HSE06 value comes from the same code and supercells as its levels, with no dispersion forces. The rev-vdW-DF2 value comes from single points in VASP on r²SCAN's structures and spins, at each charge within 0.5 eV of the lowest in r²SCAN. HSE06's and rev-vdW-DF2's formation energies haven't been checked against measurements.", "r²SCAN": {"program": "VASP, shifted towards our DFT code", "charge": -1, "energy_eV": -2.56}, "HSE06": {"program": "our DFT code", "charge": -1, "energy_eV": -2.26, "by_charge_with_fermi_level_at_valence_band_top_eV": {"+1": -2.17, "−1": -0.94}}, "rev-vdW-DF2": {"program": "VASP, shifted towards our DFT code", "charge": -1, "energy_eV": -2.44}, "agreement": {"on_the_sign": "they agree", "spread_eV": 0.3, "spread_as_percent_of_the_mean_size": 12}}, "explaining_quantities": {"about": "These are for the first supercell, and the charges that came out stable, except those whose energy is only an estimate. Each functional relaxes from the last one's structure, and stops once it's predicted to gain under 8 meV more (16 in r²SCAN, after its first step), so distances may be a few hundredths of an Å off its own minimum, or still the last one's. One k-point can split bonds that should be equal, by as much as 6% for a soft centre in a narrow gap, and so a splitting of that size doesn't show a real distortion. A guest's move off its site may be false too. Orbitals are Kohn–Sham ones at the supercell's one k-point, which misses the band edges, and count from that functional's own valence-band top with no correction for the cell's charge, so they aren't transition levels. The nearest atoms needn't all be bonded.", "host_band_edges_on_r²SCAN's_structure_with_the_mean_potentials_aligned": {"r²SCAN": {"valence_band_top_eV": 0.0, "conduction_band_bottom_eV": 2.13}, "HSE06": {"valence_band_top_eV": -0.35, "conduction_band_bottom_eV": 2.29}}, "host_static_permittivity_in_r²SCAN_principal_values": [8.8, 8.8, 8.8], "r²SCAN": {"moments_and_shares": "within VASP's atomic spheres", "by_charge": {"+1": {"nearest_atoms_Å": {"Mg": [1.93], "Zn": [2.01], "Se": [2.57, 3.17]}, "largest_move_of_a_host_atom_Å": 1.37, "the_cell's_moment_μB": 0, "highest_filled_orbital": {"eV": -0.38, "percent_on_the_guest": 1}, "lowest_empty_orbital": {"eV": 2.1, "percent_on_the_guest": 5}}, "-1": {"no_atom_moved_in_this_functional": true, "nearest_atoms_Å": {"Mg": [1.95], "Zn": [2.3, 2.33, 2.4]}, "largest_move_of_a_host_atom_Å": 0.36, "the_cell's_moment_μB": 0, "highest_filled_orbital": {"eV": -0.28, "percent_on_the_guest": 1}, "lowest_empty_orbital": {"eV": 3.63, "percent_on_the_guest": 0}}}}, "HSE06": {"moments_and_shares": "Hirshfeld's and Voronoi's, in our DFT code", "by_charge": {"+1": {"nearest_atoms_Å": {"Mg": [1.93], "Zn": [2.0], "Se": [2.58, 3.17]}, "the_cell's_moment_μB": 0, "highest_filled_orbital": {"eV": -0.4, "percent_on_the_guest": 1}, "lowest_empty_orbital": {"eV": 2.87, "percent_on_the_guest": 5}}, "-1": {"no_atom_moved_in_this_functional": true, "nearest_atoms_Å": {"Mg": [1.95], "Zn": [2.3, 2.33, 2.4]}, "largest_move_of_a_host_atom_Å": 0.36, "the_cell's_moment_μB": 0, "highest_filled_orbital": {"eV": -0.3, "percent_on_the_guest": 1}, "lowest_empty_orbital": {"eV": 4.21, "percent_on_the_guest": 0}}}}, "DD-RSH-CAM": {"moments_and_shares": "Hirshfeld's and Voronoi's, in our DFT code", "by_charge": {"+1": {"nearest_atoms_Å": {"Mg": [1.9], "Zn": [1.97], "Se": [2.58, 3.18]}, "largest_move_of_a_host_atom_Å": 1.41, "the_cell's_moment_μB": 0, "highest_filled_orbital": {"eV": -0.38, "percent_on_the_guest": 1}, "lowest_empty_orbital": {"eV": 3.44, "percent_on_the_guest": 5}}, "-1": {"nearest_atoms_Å": {"Mg": [1.94], "Zn": [2.29, 2.31, 2.39]}, "largest_move_of_a_host_atom_Å": 0.39, "the_cell's_moment_μB": 0, "highest_filled_orbital": {"eV": -0.28, "percent_on_the_guest": 0}, "lowest_empty_orbital": {"eV": 4.92, "percent_on_the_guest": 0}}}}}, "structure": {"host": {"relaxed_in": "r²SCAN", "relaxed_by": "our DFT code", "cell": {"a": 5.738}, "sites": [["Mg", "1a", 0, 0, 0], ["Zn", "3c", 0, 0.5, 0.5], ["Se", "4e", 0.2562, 0.2562, 0.2562]], "starting_structure": "an ordered model of a disordered alloy, made by putting other elements into a structure from the Materials Project or the Crystallography Open Database and relaxing it with the learned potential PET-OMat"}, "defect_in_r²SCAN": {"supercell_vectors_Å": [[-5.738, -5.738, 5.738], [-5.738, 5.738, 5.738], [-5.738, 0.0, -11.475]], "the_16_nearest_atoms_from_the_guest_by_charge_Å": {"+1": [["Mg", -1.18, -0.16, -1.52], ["Zn", 1.55, -0.5, 1.17], ["Se", -0.14, 2.29, -1.16], ["Se", 0.11, -1.8, 2.6], ["Se", -2.86, -1.72, -0.27], ["Se", 2.96, -1.74, -0.35], ["Zn", -1.29, -3.07, 1.06], ["Zn", -1.45, 3.04, 0.98], ["Se", 0.05, -1.64, -3.17], ["Se", -2.68, 1.38, 2.38], ["Se", 2.79, 1.25, 2.38], ["Zn", 2.12, 2.74, -1.77], ["Zn", 1.54, -3.06, -1.85], ["Zn", -3.95, 0.07, 0.84], ["Mg", -1.24, -0.11, 3.89], ["Se", -2.92, 1.12, -3.1]], "-1": [["Mg", 1.12, -1.13, -1.12], ["Zn", 1.22, 1.37, 1.39], ["Zn", -1.41, 1.38, -1.23], ["Zn", -1.44, -1.28, 1.43], ["Se", -0.16, 0.13, -2.96], ["Se", 2.96, 0.13, 0.15], ["Se", -0.16, -2.97, 0.15], ["Se", -0.18, 0.14, 3.01], ["Se", -0.17, 3.01, 0.16], ["Se", -3.03, 0.14, 0.16], ["Se", 2.67, -2.71, -2.68], ["Zn", 1.35, 1.55, -4.24], ["Zn", 4.23, 1.55, -1.36], ["Zn", 4.26, -1.37, 1.55], ["Zn", -1.56, -1.37, -4.26], ["Zn", 1.33, -4.29, 1.54]]}}}, "notes": {"on all the methods": ["Charges from +1 to −1 were calculated, in a supercell of 48 atoms whose images lie 9.9 Å apart. There, at one mean-value k-point, away from Γ, VASP relaxed 86 defect structures with PBEsol, and then, with r²SCAN, the best at each charge that the defect held. A relaxation stops, often at its first step in the second functional, once it is predicted to gain under 4 meV more in the first or 8 meV in the second (16 after its first step), and that gain is counted. One that runs out of steps may have up to 50 meV left. The size correction (after Kumagai and Oba) uses a static permittivity of 8.8. Of the structures in PBEsol, 64 began from random places, at charges of +1, 0 and −1. An earlier best structure at each such charge was also relaxed further in PBEsol, towards a tolerance of 0.2 meV. Where PBEsol left other forms near the best there, the lowest few were relaxed in r²SCAN too. Last, four in PBEsol began from the best structure of a nearby charge. That stage found no clearly lower state that is counted. Since the first supercell's size can decide between close structures, two more of them, at a charge of +1, were relaxed in r²SCAN in a larger one too. No clearly lower state came of that.", "Only its likeliest places and some random ones were calculated, so a lower one may have been missed.", "A guest that takes a host atom's site, and leaves that atom between the others, can count as this defect too, but the search often misses such forms. The values aren't compared with those of the two as separate defects, which may cost less.", "Only the nearest neighbours are listed, so longer bonds may be left out.", "Every value leaves out spin–orbit coupling, which in r²SCAN narrows the host's gap by 0.12 eV (6%).", "The host was relaxed with its symmetry kept. On a coarser k-mesh that both codes took, VASP's gap with the supercell's PAW files differs from our DFT code's in HSE06 by −0.017 eV (−0.7%), and in DD-RSH-CAM by −0.040 eV (−1.2%).", "DD-RSH-CAM's share of exact exchange comes from the electronic permittivity in r²SCAN, and wasn't made self-consistent. Fitted to the screening in the random-phase approximation on r²SCAN's bands, its inverse range is 1.21 Å⁻¹.", "The search can still miss a lower structure. In 91 settled defects of a random sample, twelve further random starting structures at each charge that they held lowered the least energy at some Fermi level by over 0.1 eV in 11, in r²SCAN's first supercell. The median of those falls was 0.4 eV (17% of the gap), and the largest 1.9 eV. Counting unstable charges too, 27 of 424 states fell by over 0.1 eV. This record's search had one more round than was tested there, and how often that still misses a structure wasn't measured.", "To scale any error here, 0.1 eV is 3.8% of this crystal's gap in HSE06. The tests and other runs of ours that the methods' notes cite mostly used earlier builds of the programs."], "on r²SCAN": ["Aligned by the mean electrostatic potential, HSE06's valence-band top lies 0.35 eV below r²SCAN's, and its conduction-band bottom 0.17 eV above r²SCAN's, whose gap is 2.13 eV with the supercell's settings. Unless it is said below, a deep level stays put while those edges move, so its depth changes by that edge's shift.", "With r²SCAN, VASP also relaxed the states that are stable or nearly so in a larger supercell, of 96 atoms whose images lie 14.1 Å apart, and corrected them likewise. That changed their energies by +0.02 eV at +1, +0.03 eV at 0, −0.02 eV at 0 with the hole trapped and −0.01 eV at −1. The results include those changes, while the structures and the relaxation that follows a capture are the first cell's. Any other charge takes the change of the nearest one that was repeated without a trapped carrier. Counting from the valence-band top, the first cell alone gave (+1/−1) at 0.53 eV.", "The level (+1/−1) takes more than one electron at once, but there the charge 0 lies 0.07 eV higher with its hole self-trapped (and its self-interaction taken out), so near that a negative U isn't shown.", "At a charge of −1, it has 1 Mg at 1.95 Å and 2 Zn at 2.30 to 2.33 Å. At a charge of +1, it has 1 Mg at 1.93 Å and 1 Zn at 2.01 Å, and one Se atom has moved 1.4 Å away from it, and two Se have formed a bond of 2.42 Å.", "These energies put the crystal 14 meV per atom above its competing phases of other formulas, which is within the functional's error, so it is taken as level with them, which narrows the chemical potentials' range or fixes them. From its element at 0 K, whatever else that would form, it costs 4.31 eV less.", "The following capture's numbers are only for information, and aren't settled, since one of its two states is never stable. At a charge of 0 the defect can capture an electron from the conduction-band bottom, which frees 2.19 eV. The atoms then move, by 5.2 amu^½ Å in mass-weighted distance, and give 1.19 eV to phonons, so the emission peaks at 1.00 eV. Of that relaxation, 0.12 eV is the correction for the cell's size, mostly for the ions' polarisation beyond it. The motion and its forces are only those within the cell. By the forces that set off that motion, the phonons' mean energy is 23 meV, and so the Huang–Rhys factor is 52. That makes the band 0.39 eV wide at half its height in the cold, and 0.60 eV at 300 K. The two states' parabolas cross 0.21 eV up, which is the classical barrier to capture without light. Any error in HSE06's gap passes into these energies. This capture is at the level (0/−1), 0.44 eV above the valence-band top and 2.19 eV below the conduction-band bottom. That isn't among the levels above, since the state at a charge of 0 misses being stable by 0.07 eV where it comes nearest. In that state the hole traps itself. 60% of its orbital is on one Se, with 14% on one F nearby. The Se's 3 bonds to Zn, of 2.43 to 2.48 Å, lengthen by 0.05 Å, and its bond to Mg, of 2.57 Å, lengthens by 0.57 Å. The Se moves 0.35 Å relative to those neighbours. Farther out, one F at 2.97 Å moves most, by 0.60 Å.", "With the Fermi level at the valence-band top, the formation energy is 2.62 eV at a charge of 0. By these runs that charge is never stable.", "F₂ is taken as no richer than at 1000 K and 1 bar, and all else is at 0 K.", "HSE06 often makes so wide a gap too narrow, by a few tenths of an eV or, in the widest, by over 2 eV, so levels may lie further from one edge or both than is given, and one just inside the true gap may be missed. The edges' error also passes into the formation energies of charged states, and of those with a shallow or localised carrier.", "The chemical potentials rest on energies at 0 K in r²SCAN, by our DFT code, of the elements, the host and any competing phases, each relaxed within its symmetry and searched for lower magnetic states in small cells. Those phases were picked from lists of known and predicted crystals by earlier calculations and learned potentials' estimates, so one may have been missed. Unmeasured cells that seem to be only the host with a little of the guest weren't counted."], "on HSE06": ["Our DFT code then relaxed the perfect cell and four of the defect's structures in HSE06, on the same lattice. The perfect cell's atoms moved by up to 0.01 Å, which gained 0.00 eV, and the defect's structures were given the same moves beforehand. The valence-band top and the gap of 2.64 eV are HSE06's by our DFT code for the crystal's own cell, whose atoms were relaxed likewise, but on a k-mesh and with its symmetry kept. That hardly changed the gap.", "At each structure's end our DFT code searched for a lower electronic state, with the net spin free. The atoms were held in that search, so it can miss a state that is lower only once they have moved. For the states that count it found none more than 0.03 eV lower.", "With r²SCAN, VASP also relaxed the states that are stable or nearly so in a larger supercell, of 96 atoms whose images lie 14.1 Å apart, and corrected them likewise. That changed their energies by +0.02 eV at +1, −0.02 eV at 0 and −0.01 eV at −1. HSE06 wasn't run in that cell, and its energies at those charges are given the same changes. Any other charge takes the change of the nearest one that was repeated without a trapped carrier. Where its own hole is spread and not trapped, that state takes the change of the one without it.", "As the Fermi level rises through the gap, the defect's charge goes from +1 to −1. (+1/−1) lies 0.62 eV above the valence-band top and 2.02 eV below the conduction-band bottom. It takes more than one electron at once (negative U), and there the charge 0 lies 0.29 eV higher.", "Counting from the valence-band top, the study from r²SCAN's energies, in the same gap, has (+1/−1) at 0.51 eV.", "At a charge of −1, it has 1 Mg at 1.95 Å and 2 Zn at 2.30 to 2.33 Å. At a charge of +1, it has 1 Mg at 1.93 Å and 1 Zn at 2.00 Å, and one Se atom has moved 1.4 Å away from it, and two Se have formed a bond of 2.38 Å.", "The defect's own relaxation in HSE06 gained 0.01 eV at +1, 0.01 eV at 0 and 0.00 eV at −1.", "The following capture's numbers are only for information, and aren't settled, since one of its two states isn't counted as stable. At a charge of 0 the defect can capture an electron from the conduction-band bottom, which frees 2.31 eV. The atoms then move, by 10.6 amu^½ Å in mass-weighted distance, and give 1.40 eV to phonons, so the emission peaks at 0.91 eV. Of that relaxation, 0.13 eV is the correction for the cell's size, mostly for the ions' polarisation beyond it. The motion and its forces are only those within the cell. By the forces that set off that motion, the phonons' mean energy is 18 meV, and so the Huang–Rhys factor is 76. That makes the band 0.38 eV wide at half its height in the cold, and 0.65 eV at 300 K. The two states' parabolas cross 0.15 eV up, which is the classical barrier to capture without light. Any error in HSE06's gap passes into these energies. This capture is at the level (0/−1), 0.33 eV above the valence-band top and 2.31 eV below the conduction-band bottom. That isn't among the levels above, since the state at a charge of 0 misses being stable by 0.29 eV where it comes nearest. In that state, with one unpaired electron and 69% of the atoms' spin on one Se, it has 1 Mg at 1.92 Å and 1 Zn at 1.99 Å, and one Se atom has moved 0.9 Å away from it.", "HSE06 often makes so wide a gap too narrow, by a few tenths of an eV or, in the widest, by over 2 eV, so levels may lie further from one edge or both than is given, and one just inside the true gap may be missed."], "on DD-RSH-CAM": ["Our DFT code then relaxed the perfect cell and four of the defect's structures in DD-RSH-CAM, on the same lattice. The perfect cell's atoms moved by up to 0.02 Å, which gained 0.03 eV, and the defect's structures were given the same moves beforehand. The valence-band top and the gap of 3.37 eV are DD-RSH-CAM's by our DFT code for the crystal's own cell, whose atoms were relaxed likewise, but on a k-mesh and with its symmetry kept. That widened the gap by 0.01 eV. DD-RSH-CAM's share of exact exchange falls from 100% at short range to 17% at long range, which is the inverse of the crystal's electronic permittivity, and is half way between at 0.4 Å.", "At each structure's end our DFT code searched for a lower electronic state, with the net spin free. The atoms were held in that search, so it can miss a state that is lower only once they have moved. For the states that count it found none more than 0.03 eV lower.", "With r²SCAN, VASP also relaxed the states that are stable or nearly so in a larger supercell, of 96 atoms whose images lie 14.1 Å apart, and corrected them likewise. That changed their energies by +0.02 eV at +1, −0.02 eV at 0 and −0.01 eV at −1. DD-RSH-CAM wasn't run in that cell, and its energies at those charges are given the same changes. Any other charge takes the change of the nearest one that was repeated without a trapped carrier. Where its own hole is spread and not trapped, that state takes the change of the one without it.", "As the Fermi level rises through the gap, the defect's charge goes from +1 to −1. (+1/−1) lies 0.90 eV above the valence-band top and 2.47 eV below the conduction-band bottom. It takes more than one electron at once (negative U), and there the charge 0 lies 0.32 eV higher.", "Counting from the valence-band top, the study from r²SCAN's energies, in HSE06's gap of 2.6 eV, has (+1/−1) at 0.51 eV. That puts (+1/−1) 2.12 eV below HSE06's conduction-band bottom.", "At a charge of −1, it has 1 Mg at 1.94 Å and 2 Zn at 2.30 Å. At a charge of +1, it has 1 Mg at 1.90 Å and 1 Zn at 1.97 Å, and one Se atom has moved 1.4 Å away from it, and two Se have formed a bond of 2.38 Å.", "The defect's own relaxation in DD-RSH-CAM gained 0.05 eV at +1, 0.04 eV at 0 and 0.02 eV at −1.", "The following capture's numbers are only for information, and aren't settled, since one of its two states isn't counted as stable. At a charge of 0 the defect can capture an electron from the conduction-band bottom, which frees 2.80 eV. The atoms then move, by 10.4 amu^½ Å in mass-weighted distance, and give 1.51 eV to phonons, so the emission peaks at 1.29 eV. Of that relaxation, 0.13 eV is the correction for the cell's size, mostly for the ions' polarisation beyond it. The motion and its forces are only those within the cell. By the forces that set off that motion, the phonons' mean energy is 19 meV, and so the Huang–Rhys factor is 81. That makes the band 0.39 eV wide at half its height in the cold, and 0.67 eV at 300 K. The two states' parabolas cross 0.27 eV up, which is the classical barrier to capture without light. Any error in DD-RSH-CAM's gap passes into these energies. This capture is at the level (0/−1), 0.58 eV above the valence-band top and 2.80 eV below the conduction-band bottom. That isn't among the levels above, since the state at a charge of 0 misses being stable by 0.32 eV where it comes nearest. In that state, with one unpaired electron and 72% of the atoms' spin on one Se, it has 1 Mg at 1.89 Å and 1 Zn at 1.95 Å, and one Se atom has moved 0.9 Å away from it."]}, "run_times": ["HSE06 single point, with a search for lower states, in our DFT code, 2 runs (48 to 49 atoms): 160 to 415 s each on 8 vCPUs (AMD EPYC, Intel Xeon).", "HSE06 relaxation, with a search for lower states, in our DFT code, 6 runs (48 to 49 atoms): 206 to 1,009 s each on 8 vCPUs (Intel Xeon).", "HSE06 band edges of the host in our DFT code, 2 runs (8 atoms): 32 to 34 s each on 16 vCPUs (Intel Xeon).", "HSE06 relaxation of the host's own cell in our DFT code (8 atoms): 14 s on 8 vCPUs (AMD EPYC).", "DD-RSH-CAM single point, with a search for lower states, in our DFT code, 2 runs (48 to 49 atoms): 353 to 367 s each on 8 vCPUs (AMD EPYC, Intel Xeon).", "DD-RSH-CAM relaxation, with a search for lower states, in our DFT code, 6 runs (48 to 49 atoms): 339 to 4,380 s each on 8 vCPUs (AMD EPYC, Intel Xeon).", "DD-RSH-CAM band edges of the host in our DFT code, 2 runs (8 atoms): 69 to 72 s each on 16 vCPUs (Intel Xeon).", "DD-RSH-CAM relaxation of the host's own cell in our DFT code (8 atoms): 32 s on 8 vCPUs (Intel Xeon).", "HSE06 single point of a reference in our DFT code (2 atoms): 5 s on 8 vCPUs (AMD EPYC).", "r²SCAN single point, with a search for lower states, in our DFT code, 3 runs (48 to 49 atoms): 63 to 148 s each on 8 vCPUs (Intel Xeon).", "r²SCAN single point of a reference in our DFT code (2 atoms): 5 s on 8 vCPUs (AMD EPYC).", "G₀W₀ of the host in our DFT code (8 atoms): 9 s on 16 vCPUs (AMD EPYC).", "G₀W₀ of a doped supercell in our DFT code, 2 runs (49 atoms): 164 to 242 s each on 16 vCPUs (Intel Xeon)."]}